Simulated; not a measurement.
{"series": "on hydroxylated anatase TiO₂(001), with 4.7 terminal OH per nm²: ZrL₄ binds at O–H and loses L as HL", "what_changes": "the ligand L", "about": "These values are gathered from the members' own records, and the series may have further members that aren't given here. A pair of members is compared in the methods that have both. The methods disagree on it if two put it in opposite orders, each by more than any stated margin, and it's otherwise too close to tell if one is within that margin. Signs are counted likewise. A percentage is null where the mean size is within the margin. Agreement between methods doesn't show that they're right.", "quantities": [{"quantity": "the reaction energy, in eV", "methods_and_checks": ["Plane-wave PAW DFT on slabs in the DFT code, with no zero-point terms. A learned potential proposed the structures, r²SCAN+rVV10 converged them, and any other method is a single point on those. This sort of step missed our check against measurements. Against 4 measured apparent activation energies, of silanes with silica's OH and of water with Al–CH₃, with zero-point terms added, r²SCAN+rVV10 was off by 0.27 eV on average (31% of their mean size), and too low in 2. On the same structures the error was 0.26 eV (30%) in HSE06-D3(BJ), 0.28 eV (33%) in rev-vdW-DF2, 0.48 eV (56%) in RPBE. Of 5 differences over 0.3 eV between those cases, r²SCAN+rVV10 had the right sign in 3, and was off by 0.45 eV (55%) on average. One reference was measured in supercritical CO₂, and one is our slope through two measured rates. No barrier of a metal precursor, or on a nitride, was checked. As a rough test of energies, one molecule's ligand exchanges in r²SCAN+rVV10 released this share of a whole cycle's measured heat, which includes the film's condensation: 72% for Al₂O₃. RPBE has no dispersion term, so can put a state that dispersion binds, as it does a large adsorbed molecule, far too high. The methods' agreement is therefore also counted without it."], "members": [{"member": "Cl", "note": "Its own record lists a doubt.", "r²SCAN+rVV10": -0.74, "HSE06-D3(BJ)": -0.97, "rev-vdW-DF2": -0.58, "RPBE": 0.05, "ωB97M-V": -0.91}, {"member": "NMe₂", "note": "Its own record lists a doubt.", "r²SCAN+rVV10": -2.17, "HSE06-D3(BJ)": -2.0, "rev-vdW-DF2": -1.54, "RPBE": 1.0}], "agreement": {"margin": 0.03, "all methods but RPBE": {"on_each_member's_sign": {"agree": 2, "disagree": 0}, "on_each_pair's_order": {"agree": 1, "disagree": 0}}, "all methods": {"on_each_member's_sign": {"agree": 0, "disagree": 2}, "on_each_pair's_order": {"agree": 0, "disagree": 1}}, "HSE06-D3(BJ) against r²SCAN+rVV10": {"on_each_member's_sign": {"agree": 2, "disagree": 0}, "on_each_pair's_order": {"agree": 1, "disagree": 0}, "mean_difference": -0.03, "mean_absolute_difference_as_percent_of_the_mean_size": 13.7, "mean_absolute_difference_in_changes_between_members_as_percent_of_their_mean_size": 28.0}, "rev-vdW-DF2 against r²SCAN+rVV10": {"on_each_member's_sign": {"agree": 2, "disagree": 0}, "on_each_pair's_order": {"agree": 1, "disagree": 0}, "mean_difference": 0.395, "mean_absolute_difference_as_percent_of_the_mean_size": 27.1, "mean_absolute_difference_in_changes_between_members_as_percent_of_their_mean_size": 32.9}, "RPBE against r²SCAN+rVV10": {"on_each_member's_sign": {"agree": 0, "disagree": 2}, "on_each_pair's_order": {"agree": 0, "disagree": 1}, "mean_difference": 1.98, "mean_absolute_difference_as_percent_of_the_mean_size": 136.1, "mean_absolute_difference_in_changes_between_members_as_percent_of_their_mean_size": 166.4}}}]}